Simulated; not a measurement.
{"formula": "BaCa6O(PO4)4", "space_group": "R-3m", "property": "surface energy and band edges", "of": {"face": "(0 1 -1 2)", "termination": "half a plane of BaO, with 2 O at 0.61 Å beneath it as cut"}, "method": {"name": "r²SCAN on a slab, with HSE06 for the band edges that are marked so", "program": "dft", "known_error": "In our tests on ten faces, ionisation energies were on average 0.4 eV off in HSE06 and 0.8 in r²SCAN, and up to 1.1 and 1.7 too low (MgO), and seven faces' affinities 0.3 and 0.4 eV off on average, and up to 0.9 and 1.2; the surface energy is untested."}, "notes": ["The band edges are the crystal's own, and leave out the face's states in the gap.", "The cut leaves half of one plane on each side, and a face that ends in a whole plane can have very different values.", "The cut breaks 13.6 Ca–O (2.38 to 2.49 Å) and 9.1 Ba–O (2.82 to 3.22 Å) bonds per nm², for the two new faces together.", "The slab is bare and stoichiometric. A learned potential (PET-OMat) chose its cut and starting positions, from which r²SCAN relaxed it, with its middle held. A reconstruction may have been missed.", "The remaining notes are on the crystal's structure and ground state.", "A measured crystal that otherwise matches it is reported with a distortion to a lower symmetry, which the calculated one lacks.", "The gap in r²SCAN is typically 20 to 30% too narrow, by our tests."], "caution": "Some of these results are doubtful; see the notes after them.", "structure": {"cell": {"a": 7.094, "c": 25.054}, "sites": [["Ba", "3a", 0, 0, 0], ["Ca", "18h", 0.1553, 0.8447, 0.4361], ["P", "6c", 0, 0, 0.1334], ["P", "6c", 0, 0, 0.317], ["O", "3b", 0, 0, 0.5], ["O", "6c", 0, 0, 0.1951], ["O", "6c", 0, 0, 0.3792], ["O", "18h", 0.1174, 0.8826, 0.7048], ["O", "18h", 0.1187, 0.8813, 0.1146]], "relaxed_in": "r²SCAN", "starting_structure": "a measured one from the Crystallography Open Database", "slab": {"atoms": 168, "thickness_A": 16.5, "surface_cell": {"a": 9.3, "b": 14.19, "gamma": 90.0}}}, "values": {"surface_energy_J_per_m2": 0.86, "ionisation_energy_eV": 4.97, "electron_affinity_eV": -0.02, "ionisation_energy_hse06_eV": 5.73, "electron_affinity_hse06_eV": -0.33, "gap_at_face_eV": 3.09, "filled_surface_states_above_valence_top_eV": 0.83, "empty_surface_states_below_conduction_bottom_eV": 1.08, "tensile_surface_stress_averaged_over_directions_N_per_m": -0.3, "outer_atoms_move_out_from_slab_middle_A": {"Ba": -0.43, "O": -0.57}}, "ground_state": {"method": "r²SCAN", "program": "dft", "energy_above_hull_meV_per_atom": 0, "magnetic_order": "none"}, "notes_on_the_results": {"notes": ["The lowest of the face's empty states lies only 1.05 eV under the vacuum level, and so may reach well outside the face.", "The gap at the face isn't converged with thickness: a thinner slab's is at most 2.75 eV.", "Another cut of this face gives 0.89 J/m², as the mean of its two sides.", "The remaining notes are on the crystal's structure and ground state.", "The crystal's relaxation began in space group C2/m with 28 atoms in the primitive cell, and ended within 0.03 Å of the higher symmetry of space group R-3m."]}, "run_times": {"this_property": ["The learned potential PET-OMat, first guess at the structure, which DFT may not use (28 atoms): 9 s on 4 vCPUs (AMD EPYC).", "The learned potential PET-OMat, screening and relaxations of candidate slabs, 5 runs: from 3.6 min (at most 128 atoms, 1 face) to 27 min (at most 128 atoms, 12 faces) on 16 vCPUs, summing to 55 min.", "r²SCAN relaxation in a fixed cell, 8 runs (cell with vacuum): from 36 s (56 atoms, 6 k-points, 6 steps) to 2.6 min (168 atoms, 4 k-points, 7 steps) on 16 vCPUs (AMD EPYC), summing to 11 min.", "r²SCAN single point, 17 runs: from 15 s (56 atoms, 30 k-points) to 4.1 min (84 atoms, 48 k-points, cell with vacuum) on 16 vCPUs (AMD EPYC), summing to 17 min.", "r²SCAN single point, 4 runs (28 atoms): from 17 s (36 k-points) to 24 s (42 k-points) on 4 vCPUs (AMD EPYC), summing to 86 s.", "r²SCAN single point with band energies, 4 runs (cell with vacuum): from 1.7 min (84 atoms, 9 k-points, bands at 17 k-points) to 6.5 min (168 atoms, 6 k-points, bands at 14 k-points) on 16 vCPUs (AMD EPYC), summing to 14 min.", "r²SCAN single point with band energies, 2 runs (28 atoms, bands at 1 k-point): 10 s (16 k-points) and 11 s (3×3×3 k-mesh) on 4 vCPUs (AMD EPYC).", "HSE06 single point with band energies (28 atoms, 16 k-points, bands at 1 k-point): 27 s on 16 vCPUs (AMD EPYC).", "HSE06 single point, 4 runs (cell with vacuum): from 59 s (56 atoms, 4 k-points) to 2.5 min (84 atoms, 4 k-points) on 16 vCPUs (AMD EPYC), summing to 7.6 min.", "Together these used 28 vCPU-hours.", "These runs were for 5 cuts of its faces together."]}}